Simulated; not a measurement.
{"formula": "SrIrZn2", "space_group": "Cmcm", "property": "electric field gradients and quadrupole couplings", "method": {"name": "r²SCAN", "program": "dft", "known_error": "These runs use's own PAW data, which differ from the ground state's."}, "notes": ["The gradients are for atoms at rest. Vzz is the tensor's principal value of largest size. A coupling is the size of eQVzz/h, for the isotope's tabulated quadrupole moment Q (Stone, IAEA, INDC(NDS)-0833, 2021).", "Spin–orbit coupling is left out, which can move the gradients at and beside Ir. In our tests it moved some heavy elements' by next to nothing, and Bi's in Bi₂Se₃ by over half."], "caution": "Some of these results are doubtful; see the notes after them.", "structure": {"cell": {"a": 4.181, "b": 11.062, "c": 7.39}, "sites": [["Sr", "4c", 0, 0.0544, 0.25], ["Ir", "4c", 0, 0.7751, 0.25], ["Zn", "8f", 0, 0.3214, 0.0638]], "relaxed_in": "r²SCAN", "starting_structure": "a calculated one from the Alexandria database"}, "values": {"sites": {"Sr": {"Vzz_1e21_V_per_m2": -7.81, "asymmetry": 0.96, "isotope": "87Sr", "quadrupole_coupling_size_MHz": 57.6, "highest_NQR_line_MHz": 8.84}, "Ir": {"Vzz_1e21_V_per_m2": 9.42, "asymmetry": 0.2, "Vzz_axis": "along b", "isotope": "191Ir", "quadrupole_coupling_size_MHz": 186, "highest_NQR_line_MHz": 93.5}, "Zn": {"Vzz_1e21_V_per_m2": 6.93, "asymmetry": 0.18, "isotope": "67Zn", "quadrupole_coupling_size_MHz": 20.5, "highest_NQR_line_MHz": 6.1}}}, "ground_state": {"method": "r²SCAN", "program": "dft", "energy_above_hull_meV_per_atom": 25, "magnetic_order": "none"}, "notes_on_the_results": {"notes": ["By Löwdin's projections in the DFT code, Ir's d orbitals hold 8.59 electrons, and dxy + dx²−y² − (dxz + dyz)/2 − dz² is −0.04, with z along the axis of Vzz. These counts move charge from anions to cations, so they compare only between sites with like neighbours, and to about 0.03 electron. A positive imbalance makes Vzz more positive, but uneven p orbitals, which aren't counted, often outweigh it.", "The gradient at Ir is less sure than the known error says.", "At Sr and Zn, a coarser mesh of k-points may change the gradient by up to a quarter, or by 0.04 × 10²¹ V/m² where it is small.", "Where the asymmetry is near 1, Vzz's sign and axis say little."]}, "run_times": {"this_property": ["r²SCAN single point with electric field gradients (8 atoms, 2,400 k-points): 79 s on 4 vCPUs (Intel Xeon).", "r²SCAN single point with electric field gradients on a coarser k-mesh as a check (8 atoms, 1,080 k-points): 32 s on 4 vCPUs (Intel Xeon).", "r²SCAN single point (8 atoms, 540 k-points): 27 s on 4 vCPUs (AMD EPYC).", "Together these used 9.2 vCPU-minutes."]}}